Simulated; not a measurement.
{"formula": "Gd2Ti2O7", "space_group": "C2/m", "property": "electric field gradients and quadrupole couplings", "method": {"name": "r²SCAN", "program": "dft", "known_error": "In our tests on 74 crystals, none a known magnet or with a U, 83 quadrupole couplings lay typically 10% from the measured ones, but small ones can be far off, and in four salts with nearly degenerate d orbitals Fe's Mössbauer splittings were mostly 1.6 to 3 times too large."}, "notes": ["The gradients are for atoms at rest. Vzz is the tensor's principal value of largest size. A coupling is the size of eQVzz/h, for the isotope's tabulated quadrupole moment Q (Stone, IAEA, INDC(NDS)-0833, 2021). A site's number counts its element's sites in the structure's order.", "Spin–orbit coupling is left out, which can move the gradients at and beside Gd. In our tests it moved some heavy elements' by next to nothing, and Bi's in Bi₂Se₃ by over half.", "The gradient at Gd is less sure than the known error says: in our tests on three metals, Gd's was 0.4 to 1.6 times the measured one.", "The gradients are those of the magnetic state, whose order, uneven filling of the orbitals or slight distortion can give a site a gradient or an asymmetry that the structure's symmetry forbids. Where it makes a site's atoms differ, the largest is given. An NQR line leaves out the hyperfine field of that order, which would split it.", "The remaining notes are on the crystal's structure and ground state.", "In a wide-gap oxide of Ti, V, Nb, Ta, Mo or W, the gap in r²SCAN is typically 0 to 15% below the measured edge of absorption, by our tests.", "r²SCAN can choose the wrong magnetic order, or give one to a crystal that really has none."], "caution": "Some of these results are doubtful; see the notes after them.", "structure": {"cell": {"a": 6.938, "b": 9.421, "c": 5.216, "beta": 101.39}, "sites": [["Gd", "4g", 0, 0.3078, 0], ["Ti", "4i", 0.2406, 0, 0.4067], ["O", "2c", 0, 0, 0.5], ["O", "4i", 0.4159, 0, 0.7219], ["O", "8j", 0.2366, 0.1607, 0.2117]], "relaxed_in": "r²SCAN", "starting_structure": "a calculated one from the Alexandria database"}, "values": {"sites": {"Gd": {"Vzz_1e21_V_per_m2": 12.7, "asymmetry": 0.99, "isotope": "155Gd", "quadrupole_coupling_size_MHz": 391, "highest_NQR_line_MHz": 225}, "Ti": {"Vzz_1e21_V_per_m2": 3.42, "asymmetry": 0.35, "Vzz_axis": "towards a neighbouring O", "isotope": "49Ti", "quadrupole_coupling_size_MHz": 20.4, "highest_NQR_line_MHz": 4.32}, "O1": {"Vzz_1e21_V_per_m2": 1.74, "asymmetry": 0.06, "isotope": "17O", "quadrupole_coupling_size_MHz": 1.08, "highest_NQR_line_MHz": 0.322}, "O2": {"Vzz_1e21_V_per_m2": 1.02, "asymmetry": 0.93, "isotope": "17O", "quadrupole_coupling_size_MHz": 0.629, "highest_NQR_line_MHz": 0.168}, "O3": {"Vzz_1e21_V_per_m2": -0.92, "asymmetry": 0.72, "isotope": "17O", "quadrupole_coupling_size_MHz": 0.571, "highest_NQR_line_MHz": 0.158}}}, "ground_state": {"method": "r²SCAN", "program": "dft", "energy_above_hull_meV_per_atom": 44, "magnetic_order": "antiferromagnetic"}, "notes_on_the_results": {"notes": ["Where the asymmetry is near 1, Vzz's sign and axis say little.", "The remaining notes are on the crystal's structure and ground state.", "The crystal lies 44 meV per atom above another structure of this formula, one from the Materials Project in space group Fd-3m."]}, "run_times": {"this_property": ["r²SCAN single point with electric field gradients (11 atoms, 240 k-points, spin-polarised): 35 s on 16 vCPUs (AMD EPYC)."]}}